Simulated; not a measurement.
{"material": "amorphous La₀.₉Y₀.₁O₁.₀₉N₀.₂₇ on 4H-SiC", "family": "amorphous insulators on GaN and silicon carbide", "design": {"channel": "4H-SiC", "host": "La", "guest": "Y", "share": 0.1, "nitrogen": 0.2}, "what": "one periodic stack of amorphous La₀.₉Y₀.₁O₁.₀₉N₀.₂₇ and 4H-SiC(0001), with two interfaces", "formula": "La35Y4C120H24N13O51Si120", "method": "Quenched from the melt with the learned potential PET-MAD, and partly relaxed in r²SCAN with the channel's inner planes held. The barriers use this stack's line-up, HSE06 edges for the channel, and dielectric-dependent PBE0 edges for the vibrating glass. The channel is two mirrored halves, whose backs are capped with hydrogen and face each other across a gap.", "check_against_measurements": {"summary": "Barriers for holes were compared with 18 photoemission values from three groups, mostly of simple oxides on GaN. A change of insulator within one group's values was 0.63 eV off, against 1.03 eV for predicting no change, but among the metal oxides alone it was hardly better than predicting no change. Barriers for electrons failed the same check (1.6 eV off, no better than no change), and oxynitrides, the interface's own dipole and the other properties are unchecked.", "properties": {"barrier for holes": {"bar": "missed, with an error in a change of 0.63 eV, where 0.5 was allowed and predicting no change gives 1.03", "least_change_taken_as_resolved": "0.65 eV"}}, "failed": {"barrier for electrons": "an error in a change of 1.63 eV, against a bar of 0.50 and 1.60 for predicting no change"}}, "known_limit": "Against 12 measured cases on GaN and SiC, ten of this method's conduction edges were within about 0.8 eV, as often high as low. MgO's was about 3 eV too low, and that of an oxide of Al and Ti 1.5 eV too high. So a change in the barrier for electrons between insulators was no better than predicting none.", "caveats": ["By our own rule, a cell is partly crystallised if its cations' strongest Bragg peak is over half a perfect crystal's. Glassy ones have 0.15 to 0.4 of it, and some lie between.", "The hybrid's gaps of these glasses can miss those of real films by about 2 eV either way. Silica's is 9.9 eV against a measured 8.9 (Afanas'ev and Stesmans, 2000), and MgO's barriers on GaN are 2.3 eV for holes and 0.1 for electrons, against a measured 1.2 and 2.8 (Supardan and colleagues, 2019)."], "quench_ps": 13.8, "partly_crystallised": false, "strongest_bragg_peak_of_the_cations": 0.431, "barriers_ev": {"electrons": 0.559, "holes": -0.356}, "r2scan_gap_at_one_k_point_ev": 0.774, "largest_force_left_ev_angstrom": 0.374, "structure_from_learned_potential": {"lattice_angstrom": [[9.228, 5.328, 0.0], [-9.228, 5.328, 0.0], [0.0, 0.0, 49.174]], "sites_fractional": [["Si", 0.0016, 0.5023, 0.5593], ["Si", 0.1687, 0.8348, 0.5598], ["Si", 0.0057, 0.0053, 0.5589], ["Si", 0.1737, 0.336, 0.5567], ["Si", 0.3346, 0.6665, 0.5569], ["Si", 0.3391, 0.1699, 0.5584], ["Si", 0.5024, 0.5033, 0.5513], ["Si", 0.6636, 0.8336, 0.558], ["Si", 0.5001, 0.0007, 0.5557], ["Si", 0.6728, 0.3427, 0.5586], ["Si", 0.834, 0.6726, 0.5584], ["Si", 0.8333, 0.1651, 0.5616], ["C", 0.1678, 0.6685, 0.5453], ["C", 0.333, 0.0012, 0.5448], ["C", 0.1719, 0.1686, 0.5445], ["C", 0.3356, 0.5028, 0.5427], ["C", 0.4999, 0.8343, 0.5439], ["C", 0.5035, 0.3352, 0.5442], ["C", 0.6688, 0.6709, 0.5436], ["C", 0.8344, 0.0006, 0.5459], ["C", 0.6698, 0.1716, 0.5458], ["C", 0.837, 0.5058, 0.5451], ["C", 0.0031, 0.8367, 0.5456], ["C", 0.0013, 0.3334, 0.5461], ["Si", 0.1662, 0.667, 0.5068], ["Si", 0.3329, 0.9997, 0.5064], ["Si", 0.1671, 0.1662, 0.5064], ["Si", 0.3332, 0.5004, 0.505], ["Si", 0.5, 0.834, 0.5059], ["Si", 0.5005, 0.3331, 0.5057], ["Si", 0.6675, 0.6678, 0.5055], ["Si", 0.8338, 0.0007, 0.5072], ["Si", 0.6674, 0.1672, 0.5069], ["Si", 0.8344, 0.501, 0.5067], ["Si", 0.0008, 0.8339, 0.507], ["Si", 0.9993, 0.3327, 0.5072], ["C", 0.1667, 0.5, 0.4934], ["C", 0.3333, 0.8333, 0.4934], ["C", 0.1667, 1.0, 0.4934], ["C", 0.3333, 0.3333, 0.4934], ["C", 0.5, 0.6667, 0.4934], ["C", 0.5, 0.1667, 0.4934], ["C", 0.6667, 0.5, 0.4934], ["C", 0.8333, 0.8333, 0.4934], ["C", 0.6667, 1.0, 0.4934], ["C", 0.8333, 0.3333, 0.4934], ["C", 0.0, 0.6667, 0.4934], ["C", 0.0, 0.1667, 0.4934], ["Si", 0.1667, 0.5, 0.4549], ["Si", 0.3333, 0.8333, 0.4549], ["Si", 0.1667, 1.0, 0.4549], ["Si", 0.3333, 0.3333, 0.4549], ["Si", 0.5, 0.6667, 0.4549], ["Si", 0.5, 0.1667, 0.4549], ["Si", 0.6667, 0.5, 0.4549], ["Si", 0.8333, 0.8333, 0.4549], ["Si", 0.6667, 1.0, 0.4549], ["Si", 0.8333, 0.3333, 0.4549], ["Si", 0.0, 0.6667, 0.4549], ["Si", 0.0, 0.1667, 0.4549], ["C", 0.1667, 0.6667, 0.4421], ["C", 0.3333, 0.0, 0.4421], ["C", 0.1667, 0.1667, 0.4421], ["C", 0.3333, 0.5, 0.4421], ["C", 0.5, 0.8333, 0.4421], ["C", 0.5, 0.3333, 0.4421], ["C", 0.6667, 0.6667, 0.4421], ["C", 0.8333, 0.0, 0.4421], ["C", 0.6667, 0.1667, 0.4421], ["C", 0.8333, 0.5, 0.4421], ["C", 0.0, 0.8333, 0.4421], ["C", 0.0, 0.3333, 0.4421], ["Si", 0.1667, 0.6667, 0.4037], ["Si", 0.3333, 0.0, 0.4037], ["Si", 0.1667, 0.1667, 0.4037], ["Si", 0.3333, 0.5, 0.4037], ["Si", 0.5, 0.8333, 0.4037], ["Si", 0.5, 0.3333, 0.4037], ["Si", 0.6667, 0.6667, 0.4037], ["Si", 0.8333, 0.0, 0.4037], ["Si", 0.6667, 0.1667, 0.4037], ["Si", 0.8333, 0.5, 0.4037], ["Si", 0.0, 0.8333, 0.4037], ["Si", 0.0, 0.3333, 0.4037], ["C", 1.0, 0.5, 0.391], ["C", 0.1667, 0.8333, 0.391], ["C", 0.0, 0.0, 0.391], ["C", 0.1667, 0.3333, 0.391], ["C", 0.3333, 0.6667, 0.391], ["C", 0.3333, 0.1667, 0.391], ["C", 0.5, 0.5, 0.391], ["C", 0.6667, 0.8333, 0.391], ["C", 0.5, 1.0, 0.391], ["C", 0.6667, 0.3333, 0.391], ["C", 0.8333, 0.6667, 0.391], ["C", 0.8333, 0.1667, 0.391], ["Si", 1.0, 0.5, 0.3525], ["Si", 0.1667, 0.8333, 0.3525], ["Si", 0.0, 0.0, 0.3525], ["Si", 0.1667, 0.3333, 0.3525], ["Si", 0.3333, 0.6667, 0.3525], ["Si", 0.3333, 0.1667, 0.3525], ["Si", 0.5, 0.5, 0.3525], ["Si", 0.6667, 0.8333, 0.3525], ["Si", 0.5, 1.0, 0.3525], ["Si", 0.6667, 0.3333, 0.3525], ["Si", 0.8333, 0.6667, 0.3525], ["Si", 0.8333, 0.1667, 0.3525], ["C", 0.1667, 0.6667, 0.3397], ["C", 0.3333, 0.0, 0.3397], ["C", 0.1667, 0.1667, 0.3397], ["C", 0.3333, 0.5, 0.3397], ["C", 0.5, 0.8333, 0.3397], ["C", 0.5, 0.3333, 0.3397], ["C", 0.6667, 0.6667, 0.3397], ["C", 0.8333, 0.0, 0.3397], ["C", 0.6667, 0.1667, 0.3397], ["C", 0.8333, 0.5, 0.3397], ["C", 0.0, 0.8333, 0.3397], ["C", 0.0, 0.3333, 0.3397], ["H", 0.1667, 0.6667, 0.3179], ["H", 0.3333, 0.0, 0.3179], ["H", 0.1667, 0.1667, 0.3179], ["H", 0.3333, 0.5, 0.3179], ["H", 0.5, 0.8333, 0.3179], ["H", 0.5, 0.3333, 0.3179], ["H", 0.6667, 0.6667, 0.3179], ["H", 0.8333, 0.0, 0.3179], ["H", 0.6667, 0.1667, 0.3179], ["H", 0.8333, 0.5, 0.3179], ["H", 0.0, 0.8333, 0.3179], ["H", 0.0, 0.3333, 0.3179], ["Si", 0.997, 0.5077, 0.0005], ["Si", 0.1672, 0.8346, 0.0059], ["Si", 0.0032, 0.9916, 0.9981], ["Si", 0.1657, 0.3327, 0.9979], ["Si", 0.3299, 0.6649, 0.0002], ["Si", 0.333, 0.1707, 0.9986], ["Si", 0.5043, 0.5059, 0.9988], ["Si", 0.6738, 0.8429, 0.9968], ["Si", 0.5, 0.0028, 0.9973], ["Si", 0.6654, 0.3387, 0.9991], ["Si", 0.8356, 0.666, 0.0062], ["Si", 0.8358, 0.1768, 0.9957], ["C", 0.1672, 0.6686, 0.0142], ["C", 0.3347, 0.0036, 0.0121], ["C", 0.1652, 0.1656, 0.0117], ["C", 0.3341, 0.4998, 0.012], ["C", 0.501, 0.8355, 0.0109], ["C", 0.4989, 0.3366, 0.0123], ["C", 0.6687, 0.6728, 0.0126], ["C", 0.8391, 0.0067, 0.0107], ["C", 0.6654, 0.1691, 0.011], ["C", 0.8299, 0.4972, 0.0148], ["C", 0.0017, 0.8324, 0.0155], ["C", 0.002, 0.3398, 0.0114], ["Si", 0.1668, 0.6664, 0.0523], ["Si", 0.3343, 0.0013, 0.0514], ["Si", 0.166, 0.1669, 0.0504], ["Si", 0.3335, 0.4993, 0.0506], ["Si", 0.5014, 0.8344, 0.0501], ["Si", 0.4994, 0.3339, 0.0507], ["Si", 0.6667, 0.668, 0.0513], ["Si", 0.8345, 0.002, 0.0497], ["Si", 0.6668, 0.1667, 0.05], ["Si", 0.8322, 0.4985, 0.0524], ["Si", 0.0001, 0.8337, 0.0531], ["Si", 1.0, 0.3335, 0.0502], ["C", 0.1667, 0.5, 0.0639], ["C", 0.3333, 0.8333, 0.0639], ["C", 0.1667, 1.0, 0.0639], ["C", 0.3333, 0.3333, 0.0639], ["C", 0.5, 0.6667, 0.0639], ["C", 0.5, 0.1667, 0.0639], ["C", 0.6667, 0.5, 0.0639], ["C", 0.8333, 0.8333, 0.0639], ["C", 0.6667, 1.0, 0.0639], ["C", 0.8333, 0.3333, 0.0639], ["C", 0.0, 0.6667, 0.0639], ["C", 0.0, 0.1667, 0.0639], ["Si", 0.1667, 0.5, 0.1024], ["Si", 0.3333, 0.8333, 0.1024], ["Si", 0.1667, 1.0, 0.1024], ["Si", 0.3333, 0.3333, 0.1024], ["Si", 0.5, 0.6667, 0.1024], ["Si", 0.5, 0.1667, 0.1024], ["Si", 0.6667, 0.5, 0.1024], ["Si", 0.8333, 0.8333, 0.1024], ["Si", 0.6667, 1.0, 0.1024], ["Si", 0.8333, 0.3333, 0.1024], ["Si", 0.0, 0.6667, 0.1024], ["Si", 0.0, 0.1667, 0.1024], ["C", 0.1667, 0.6667, 0.1152], ["C", 0.3333, 0.0, 0.1152], ["C", 0.1667, 0.1667, 0.1152], ["C", 0.3333, 0.5, 0.1152], ["C", 0.5, 0.8333, 0.1152], ["C", 0.5, 0.3333, 0.1152], ["C", 0.6667, 0.6667, 0.1152], ["C", 0.8333, 0.0, 0.1152], ["C", 0.6667, 0.1667, 0.1152], ["C", 0.8333, 0.5, 0.1152], ["C", 0.0, 0.8333, 0.1152], ["C", 0.0, 0.3333, 0.1152], ["Si", 0.1667, 0.6667, 0.1536], ["Si", 0.3333, 0.0, 0.1536], ["Si", 0.1667, 0.1667, 0.1536], ["Si", 0.3333, 0.5, 0.1536], ["Si", 0.5, 0.8333, 0.1536], ["Si", 0.5, 0.3333, 0.1536], ["Si", 0.6667, 0.6667, 0.1536], ["Si", 0.8333, 0.0, 0.1536], ["Si", 0.6667, 0.1667, 0.1536], ["Si", 0.8333, 0.5, 0.1536], ["Si", 0.0, 0.8333, 0.1536], ["Si", 0.0, 0.3333, 0.1536], ["C", 1.0, 0.5, 0.1663], ["C", 0.1667, 0.8333, 0.1663], ["C", 0.0, 0.0, 0.1663], ["C", 0.1667, 0.3333, 0.1663], ["C", 0.3333, 0.6667, 0.1663], ["C", 0.3333, 0.1667, 0.1663], ["C", 0.5, 0.5, 0.1663], ["C", 0.6667, 0.8333, 0.1663], ["C", 0.5, 1.0, 0.1663], ["C", 0.6667, 0.3333, 0.1663], ["C", 0.8333, 0.6667, 0.1663], ["C", 0.8333, 0.1667, 0.1663], ["Si", 1.0, 0.5, 0.2048], ["Si", 0.1667, 0.8333, 0.2048], ["Si", 0.0, 0.0, 0.2048], ["Si", 0.1667, 0.3333, 0.2048], ["Si", 0.3333, 0.6667, 0.2048], ["Si", 0.3333, 0.1667, 0.2048], ["Si", 0.5, 0.5, 0.2048], ["Si", 0.6667, 0.8333, 0.2048], ["Si", 0.5, 1.0, 0.2048], ["Si", 0.6667, 0.3333, 0.2048], ["Si", 0.8333, 0.6667, 0.2048], ["Si", 0.8333, 0.1667, 0.2048], ["C", 0.1667, 0.6667, 0.2176], ["C", 0.3333, 0.0, 0.2176], ["C", 0.1667, 0.1667, 0.2176], ["C", 0.3333, 0.5, 0.2176], ["C", 0.5, 0.8333, 0.2176], ["C", 0.5, 0.3333, 0.2176], ["C", 0.6667, 0.6667, 0.2176], ["C", 0.8333, 0.0, 0.2176], ["C", 0.6667, 0.1667, 0.2176], ["C", 0.8333, 0.5, 0.2176], ["C", 0.0, 0.8333, 0.2176], ["C", 0.0, 0.3333, 0.2176], ["H", 0.1667, 0.6667, 0.2394], ["H", 0.3333, 0.0, 0.2394], ["H", 0.1667, 0.1667, 0.2394], ["H", 0.3333, 0.5, 0.2394], ["H", 0.5, 0.8333, 0.2394], ["H", 0.5, 0.3333, 0.2394], ["H", 0.6667, 0.6667, 0.2394], ["H", 0.8333, 0.0, 0.2394], ["H", 0.6667, 0.1667, 0.2394], ["H", 0.8333, 0.5, 0.2394], ["H", 0.0, 0.8333, 0.2394], ["H", 0.0, 0.3333, 0.2394], ["O", 0.2364, 0.0666, 0.677], ["La", 0.9204, 0.6479, 0.7576], ["La", 0.0861, 0.0948, 0.8704], ["Y", 0.6603, 0.4528, 0.6883], ["O", 0.8759, 0.7014, 0.8407], ["N", 0.8216, 0.1553, 0.5963], ["La", 0.3544, 0.3361, 0.8189], ["O", 0.8775, 0.1701, 0.7654], ["O", 0.99, 0.5447, 0.969], ["La", 0.3652, 0.3517, 0.9328], ["N", 0.1234, 0.632, 0.8497], ["O", 0.0009, 0.5047, 0.5922], ["O", 0.6713, 0.3527, 0.5914], ["O", 0.091, 0.8021, 0.7281], ["La", 0.1115, 0.8471, 0.8227], ["O", 0.1688, 0.3307, 0.9647], ["O", 0.8728, 0.7919, 0.914], ["La", 0.2925, 0.7408, 0.626], ["La", 0.319, 0.8008, 0.7452], ["O", 0.9878, 0.8586, 0.6398], ["La", 0.4349, 0.0305, 0.685], ["O", 0.969, 0.4763, 0.7417], ["La", 0.938, 0.3576, 0.8599], ["Y", 0.7972, 0.115, 0.6828], ["O", 0.6841, 0.4554, 0.7368], ["N", 0.4948, 0.9163, 0.8933], ["O", 0.4236, 0.628, 0.6446], ["O", 0.0001, 0.9222, 0.7848], ["La", 0.9932, 0.872, 0.687], ["La", 0.2034, 0.0517, 0.7539], ["O", 0.8942, 0.4327, 0.9035], ["O", 0.7165, 0.73, 0.7631], ["O", 0.6435, 0.8162, 0.5904], ["O", 0.7764, 0.8774, 0.6928], ["O", 0.3753, 0.9936, 0.6366], ["O", 0.4936, 0.7257, 0.8368], ["N", 0.1252, 0.3335, 0.8349], ["O", 0.2612, 0.2799, 0.6379], ["N", 0.8865, 0.6191, 0.6803], ["O", 0.1678, 0.9334, 0.8846], ["La", 0.2024, 0.9594, 0.934], ["La", 0.0006, 0.1372, 0.8024], ["O", 0.4859, 0.0004, 0.964], ["La", 0.3257, 0.6777, 0.8761], ["O", 0.6316, 0.9878, 0.6529], ["La", 0.8164, 0.9339, 0.6223], ["La", 0.6019, 0.1411, 0.6154], ["O", 0.0822, 0.5523, 0.6458], ["O", 0.0596, 0.0928, 0.7236], ["O", 0.4233, 0.0727, 0.7374], ["Y", 0.2, 0.0418, 0.6234], ["La", 0.099, 0.4909, 0.9363], ["O", 0.5259, 0.5241, 0.9658], ["La", 0.5197, 0.724, 0.6846], ["La", 0.0572, 0.5646, 0.6932], ["N", 0.6862, 0.8428, 0.9621], ["La", 0.8828, 0.5991, 0.6282], ["N", 0.6713, 0.2444, 0.6911], ["La", 0.8102, 0.9478, 0.7411], ["La", 0.6922, 0.9759, 0.8639], ["O", 0.3598, 0.1783, 0.5911], ["La", 0.0436, 0.3325, 0.6204], ["La", 0.4557, 0.4686, 0.6159], ["La", 0.7158, 0.7271, 0.8145], ["O", 0.302, 0.653, 0.9678], ["Y", 0.7722, 0.7018, 0.9516], ["O", 0.672, 0.366, 0.9665], ["O", 0.334, 0.5449, 0.9133], ["O", 0.173, 0.7184, 0.9175], ["N", 0.009, 0.9403, 0.9652], ["N", 0.1776, 0.7559, 0.7857], ["La", 0.9236, 0.0656, 0.937], ["O", 0.1784, 0.8417, 0.5928], ["O", 0.3404, 0.6523, 0.5892], ["La", 0.976, 0.6857, 0.8856], ["O", 0.687, 0.1791, 0.853], ["O", 0.5727, 0.4976, 0.7996], ["O", 0.2056, 0.3517, 0.5888], ["O", 0.3256, 0.7673, 0.6942], ["La", 0.256, 0.6046, 0.8078], ["La", 0.6851, 0.2347, 0.7395], ["N", 0.8393, 0.1971, 0.9614], ["O", 0.4578, 0.4826, 0.7016], ["O", 0.6445, 0.9973, 0.7215], ["O", 0.0368, 0.3296, 0.6982], ["N", 0.2404, 0.2682, 0.7757], ["O", 0.6294, 0.4726, 0.6438], ["O", 0.0205, 0.02, 0.5918], ["O", 0.9009, 0.1437, 0.8894], ["O", 0.9619, 0.1396, 0.6524], ["La", 0.1, 0.3547, 0.745], ["O", 0.8798, 0.9786, 0.8377], ["La", 0.4337, 0.092, 0.8708], ["La", 0.2139, 0.2692, 0.6821], ["La", 0.6894, 0.2452, 0.9313], ["N", 0.3262, 0.5952, 0.7603], ["O", 0.8175, 0.6814, 0.5907], ["O", 0.1569, 0.1455, 0.9165], ["La", 0.4757, 0.8058, 0.9379], ["La", 0.5003, 0.5073, 0.7533], ["N", 0.2716, 0.1109, 0.8377], ["O", 0.4733, 0.2242, 0.9091], ["O", 0.3346, 0.168, 0.9657]]}, "structure_after_r2scan": {"lattice_angstrom": [[9.228, 5.328, 0.0], [-9.228, 5.328, 0.0], [0.0, 0.0, 49.174]], "sites_fractional": [["Si", 0.9979, 0.4985, 0.5593], ["Si", 0.1642, 0.8301, 0.5604], ["Si", 0.0027, 0.0026, 0.5592], ["Si", 0.172, 0.3336, 0.5567], ["Si", 0.3296, 0.665, 0.5574], ["Si", 0.3336, 0.1687, 0.5584], ["Si", 0.5001, 0.5029, 0.5479], ["Si", 0.663, 0.8331, 0.5579], ["Si", 0.4992, 0.0009, 0.5502], ["Si", 0.6683, 0.3392, 0.5583], ["Si", 0.831, 0.6677, 0.5587], ["Si", 0.8308, 0.1629, 0.5624], ["C", 0.1644, 0.6661, 0.5453], ["C", 0.3307, 0.9996, 0.5453], ["C", 0.1682, 0.1659, 0.5443], ["C", 0.3334, 0.5026, 0.5427], ["C", 0.4975, 0.8329, 0.5441], ["C", 0.4998, 0.3342, 0.5442], ["C", 0.6672, 0.6696, 0.5437], ["C", 0.8325, 0.9995, 0.5461], ["C", 0.6676, 0.1695, 0.5456], ["C", 0.8334, 0.5019, 0.545], ["C", 0.0002, 0.8339, 0.546], ["C", 0.9995, 0.3311, 0.5464], ["Si", 0.1653, 0.6665, 0.507], ["Si", 0.3312, 0.999, 0.506], ["Si", 0.166, 0.1657, 0.5065], ["Si", 0.3321, 0.5002, 0.5047], ["Si", 0.4995, 0.8331, 0.5055], ["Si", 0.4998, 0.3328, 0.5053], ["Si", 0.6683, 0.6682, 0.5052], ["Si", 0.834, 0.0008, 0.5074], ["Si", 0.6685, 0.1679, 0.5062], ["Si", 0.8342, 0.5009, 0.5069], ["Si", 0.0002, 0.8328, 0.5073], ["Si", 0.9992, 0.3318, 0.5075], ["C", 0.1667, 0.5, 0.4934], ["C", 0.3333, 0.8333, 0.4934], ["C", 0.1667, 1.0, 0.4934], ["C", 0.3333, 0.3333, 0.4934], ["C", 0.5, 0.6667, 0.4934], ["C", 0.5, 0.1667, 0.4934], ["C", 0.6667, 0.5, 0.4934], ["C", 0.8333, 0.8333, 0.4934], ["C", 0.6667, 1.0, 0.4934], ["C", 0.8333, 0.3333, 0.4934], ["C", 0.0, 0.6667, 0.4934], ["C", 0.0, 0.1667, 0.4934], ["Si", 0.1667, 0.5, 0.4549], ["Si", 0.3333, 0.8333, 0.4549], ["Si", 0.1667, 1.0, 0.4549], ["Si", 0.3333, 0.3333, 0.4549], ["Si", 0.5, 0.6667, 0.4549], ["Si", 0.5, 0.1667, 0.4549], ["Si", 0.6667, 0.5, 0.4549], ["Si", 0.8333, 0.8333, 0.4549], ["Si", 0.6667, 1.0, 0.4549], ["Si", 0.8333, 0.3333, 0.4549], ["Si", 0.0, 0.6667, 0.4549], ["Si", 0.0, 0.1667, 0.4549], ["C", 0.1667, 0.6667, 0.4421], ["C", 0.3333, 0.0, 0.4421], ["C", 0.1667, 0.1667, 0.4421], ["C", 0.3333, 0.5, 0.4421], ["C", 0.5, 0.8333, 0.4421], ["C", 0.5, 0.3333, 0.4421], ["C", 0.6667, 0.6667, 0.4421], ["C", 0.8333, 0.0, 0.4421], ["C", 0.6667, 0.1667, 0.4421], ["C", 0.8333, 0.5, 0.4421], ["C", 0.0, 0.8333, 0.4421], ["C", 0.0, 0.3333, 0.4421], ["Si", 0.1667, 0.6667, 0.4037], ["Si", 0.3333, 0.0, 0.4037], ["Si", 0.1667, 0.1667, 0.4037], ["Si", 0.3333, 0.5, 0.4037], ["Si", 0.5, 0.8333, 0.4037], ["Si", 0.5, 0.3333, 0.4037], ["Si", 0.6667, 0.6667, 0.4037], ["Si", 0.8333, 0.0, 0.4037], ["Si", 0.6667, 0.1667, 0.4037], ["Si", 0.8333, 0.5, 0.4037], ["Si", 0.0, 0.8333, 0.4037], ["Si", 0.0, 0.3333, 0.4037], ["C", 1.0, 0.5, 0.391], ["C", 0.1667, 0.8333, 0.391], ["C", 0.0, 0.0, 0.391], ["C", 0.1667, 0.3333, 0.391], ["C", 0.3333, 0.6667, 0.391], ["C", 0.3333, 0.1667, 0.391], ["C", 0.5, 0.5, 0.391], ["C", 0.6667, 0.8333, 0.391], ["C", 0.5, 1.0, 0.391], ["C", 0.6667, 0.3333, 0.391], ["C", 0.8333, 0.6667, 0.391], ["C", 0.8333, 0.1667, 0.391], ["Si", 1.0, 0.5, 0.3525], ["Si", 0.1667, 0.8333, 0.3525], ["Si", 0.0, 0.0, 0.3525], ["Si", 0.1667, 0.3333, 0.3525], ["Si", 0.3333, 0.6667, 0.3525], ["Si", 0.3333, 0.1667, 0.3525], ["Si", 0.5, 0.5, 0.3525], ["Si", 0.6667, 0.8333, 0.3525], ["Si", 0.5, 1.0, 0.3525], ["Si", 0.6667, 0.3333, 0.3525], ["Si", 0.8333, 0.6667, 0.3525], ["Si", 0.8333, 0.1667, 0.3525], ["C", 0.1667, 0.6667, 0.3397], ["C", 0.3333, 0.0, 0.3397], ["C", 0.1667, 0.1667, 0.3397], ["C", 0.3333, 0.5, 0.3397], ["C", 0.5, 0.8333, 0.3397], ["C", 0.5, 0.3333, 0.3397], ["C", 0.6667, 0.6667, 0.3397], ["C", 0.8333, 0.0, 0.3397], ["C", 0.6667, 0.1667, 0.3397], ["C", 0.8333, 0.5, 0.3397], ["C", 0.0, 0.8333, 0.3397], ["C", 0.0, 0.3333, 0.3397], ["H", 0.1667, 0.6667, 0.3179], ["H", 0.3333, 0.0, 0.3179], ["H", 0.1667, 0.1667, 0.3179], ["H", 0.3333, 0.5, 0.3179], ["H", 0.5, 0.8333, 0.3179], ["H", 0.5, 0.3333, 0.3179], ["H", 0.6667, 0.6667, 0.3179], ["H", 0.8333, 0.0, 0.3179], ["H", 0.6667, 0.1667, 0.3179], ["H", 0.8333, 0.5, 0.3179], ["H", 0.0, 0.8333, 0.3179], ["H", 0.0, 0.3333, 0.3179], ["Si", 0.9962, 0.5094, 0.0001], ["Si", 0.1573, 0.8358, 0.0034], ["Si", 0.0041, 0.9857, 0.9992], ["Si", 0.1645, 0.3299, 0.998], ["Si", 0.3261, 0.6631, 1.0], ["Si", 0.3326, 0.168, 0.9985], ["Si", 0.4998, 0.5016, 0.9988], ["Si", 0.676, 0.8396, 0.9965], ["Si", 0.4968, 0.9982, 0.9968], ["Si", 0.6625, 0.336, 0.9982], ["Si", 0.8321, 0.6641, 0.0115], ["Si", 0.835, 0.1743, 0.9951], ["C", 0.1647, 0.671, 0.0134], ["C", 0.3317, 0.0004, 0.0116], ["C", 0.1647, 0.163, 0.0118], ["C", 0.3317, 0.4983, 0.012], ["C", 0.5009, 0.8327, 0.0103], ["C", 0.4978, 0.3347, 0.0121], ["C", 0.6664, 0.6688, 0.0127], ["C", 0.8395, 0.0045, 0.0103], ["C", 0.6638, 0.1668, 0.0103], ["C", 0.8275, 0.4952, 0.0146], ["C", 0.9963, 0.8291, 0.0176], ["C", 0.0006, 0.3394, 0.0108], ["Si", 0.1669, 0.6677, 0.0516], ["Si", 0.3334, 0.9997, 0.0508], ["Si", 0.1659, 0.1666, 0.0503], ["Si", 0.3326, 0.4986, 0.0505], ["Si", 0.5013, 0.8342, 0.0497], ["Si", 0.4987, 0.3328, 0.0505], ["Si", 0.6653, 0.6673, 0.0519], ["Si", 0.8349, 0.0022, 0.0495], ["Si", 0.6658, 0.166, 0.0496], ["Si", 0.8318, 0.4971, 0.0527], ["Si", 0.0005, 0.8338, 0.0544], ["Si", 0.0002, 0.334, 0.0499], ["C", 0.1667, 0.5, 0.0639], ["C", 0.3333, 0.8333, 0.0639], ["C", 0.1667, 1.0, 0.0639], ["C", 0.3333, 0.3333, 0.0639], ["C", 0.5, 0.6667, 0.0639], ["C", 0.5, 0.1667, 0.0639], ["C", 0.6667, 0.5, 0.0639], ["C", 0.8333, 0.8333, 0.0639], ["C", 0.6667, 1.0, 0.0639], ["C", 0.8333, 0.3333, 0.0639], ["C", 0.0, 0.6667, 0.0639], ["C", 0.0, 0.1667, 0.0639], ["Si", 0.1667, 0.5, 0.1024], ["Si", 0.3333, 0.8333, 0.1024], ["Si", 0.1667, 1.0, 0.1024], ["Si", 0.3333, 0.3333, 0.1024], ["Si", 0.5, 0.6667, 0.1024], ["Si", 0.5, 0.1667, 0.1024], ["Si", 0.6667, 0.5, 0.1024], ["Si", 0.8333, 0.8333, 0.1024], ["Si", 0.6667, 1.0, 0.1024], ["Si", 0.8333, 0.3333, 0.1024], ["Si", 0.0, 0.6667, 0.1024], ["Si", 0.0, 0.1667, 0.1024], ["C", 0.1667, 0.6667, 0.1152], ["C", 0.3333, 0.0, 0.1152], ["C", 0.1667, 0.1667, 0.1152], ["C", 0.3333, 0.5, 0.1152], ["C", 0.5, 0.8333, 0.1152], ["C", 0.5, 0.3333, 0.1152], ["C", 0.6667, 0.6667, 0.1152], ["C", 0.8333, 0.0, 0.1152], ["C", 0.6667, 0.1667, 0.1152], ["C", 0.8333, 0.5, 0.1152], ["C", 0.0, 0.8333, 0.1152], ["C", 0.0, 0.3333, 0.1152], ["Si", 0.1667, 0.6667, 0.1536], ["Si", 0.3333, 0.0, 0.1536], ["Si", 0.1667, 0.1667, 0.1536], ["Si", 0.3333, 0.5, 0.1536], ["Si", 0.5, 0.8333, 0.1536], ["Si", 0.5, 0.3333, 0.1536], ["Si", 0.6667, 0.6667, 0.1536], ["Si", 0.8333, 0.0, 0.1536], ["Si", 0.6667, 0.1667, 0.1536], ["Si", 0.8333, 0.5, 0.1536], ["Si", 0.0, 0.8333, 0.1536], ["Si", 0.0, 0.3333, 0.1536], ["C", 1.0, 0.5, 0.1663], ["C", 0.1667, 0.8333, 0.1663], ["C", 0.0, 0.0, 0.1663], ["C", 0.1667, 0.3333, 0.1663], ["C", 0.3333, 0.6667, 0.1663], ["C", 0.3333, 0.1667, 0.1663], ["C", 0.5, 0.5, 0.1663], ["C", 0.6667, 0.8333, 0.1663], ["C", 0.5, 1.0, 0.1663], ["C", 0.6667, 0.3333, 0.1663], ["C", 0.8333, 0.6667, 0.1663], ["C", 0.8333, 0.1667, 0.1663], ["Si", 1.0, 0.5, 0.2048], ["Si", 0.1667, 0.8333, 0.2048], ["Si", 0.0, 0.0, 0.2048], ["Si", 0.1667, 0.3333, 0.2048], ["Si", 0.3333, 0.6667, 0.2048], ["Si", 0.3333, 0.1667, 0.2048], ["Si", 0.5, 0.5, 0.2048], ["Si", 0.6667, 0.8333, 0.2048], ["Si", 0.5, 1.0, 0.2048], ["Si", 0.6667, 0.3333, 0.2048], ["Si", 0.8333, 0.6667, 0.2048], ["Si", 0.8333, 0.1667, 0.2048], ["C", 0.1667, 0.6667, 0.2176], ["C", 0.3333, 0.0, 0.2176], ["C", 0.1667, 0.1667, 0.2176], ["C", 0.3333, 0.5, 0.2176], ["C", 0.5, 0.8333, 0.2176], ["C", 0.5, 0.3333, 0.2176], ["C", 0.6667, 0.6667, 0.2176], ["C", 0.8333, 0.0, 0.2176], ["C", 0.6667, 0.1667, 0.2176], ["C", 0.8333, 0.5, 0.2176], ["C", 0.0, 0.8333, 0.2176], ["C", 0.0, 0.3333, 0.2176], ["H", 0.1667, 0.6667, 0.2394], ["H", 0.3333, 0.0, 0.2394], ["H", 0.1667, 0.1667, 0.2394], ["H", 0.3333, 0.5, 0.2394], ["H", 0.5, 0.8333, 0.2394], ["H", 0.5, 0.3333, 0.2394], ["H", 0.6667, 0.6667, 0.2394], ["H", 0.8333, 0.0, 0.2394], ["H", 0.6667, 0.1667, 0.2394], ["H", 0.8333, 0.5, 0.2394], ["H", 0.0, 0.8333, 0.2394], ["H", 0.0, 0.3333, 0.2394], ["O", 0.2315, 0.0475, 0.6747], ["La", 0.9038, 0.624, 0.7535], ["La", 0.0737, 0.0724, 0.871], ["Y", 0.6607, 0.4307, 0.6876], ["O", 0.8648, 0.6672, 0.8401], ["N", 0.8143, 0.1544, 0.5969], ["La", 0.3341, 0.313, 0.8206], ["O", 0.8577, 0.14, 0.7651], ["O", 0.9837, 0.5508, 0.9689], ["La", 0.3615, 0.3401, 0.9331], ["N", 0.1228, 0.616, 0.8484], ["O", 0.9912, 0.4957, 0.5921], ["O", 0.656, 0.3417, 0.5908], ["O", 0.1011, 0.7773, 0.7272], ["La", 0.1125, 0.828, 0.823], ["O", 0.1673, 0.3227, 0.9648], ["O", 0.8452, 0.7565, 0.9148], ["La", 0.332, 0.7467, 0.6298], ["La", 0.3333, 0.793, 0.7446], ["O", 0.9837, 0.8472, 0.6396], ["La", 0.4291, 0.0113, 0.6862], ["O", 0.9467, 0.4433, 0.7439], ["La", 0.9319, 0.3356, 0.86], ["Y", 0.7968, 0.095, 0.6831], ["O", 0.6758, 0.4306, 0.736], ["N", 0.4916, 0.9104, 0.8964], ["O", 0.4624, 0.6263, 0.6434], ["O", 0.9797, 0.8833, 0.7854], ["La", 0.9944, 0.8572, 0.6873], ["La", 0.1987, 0.0287, 0.7561], ["O", 0.8873, 0.4149, 0.9039], ["O", 0.7074, 0.6997, 0.7599], ["O", 0.6388, 0.8141, 0.59], ["O", 0.7782, 0.8663, 0.6926], ["O", 0.3922, 0.9998, 0.6348], ["O", 0.491, 0.7255, 0.8381], ["N", 0.0996, 0.2834, 0.8382], ["O", 0.2632, 0.2729, 0.6382], ["N", 0.8868, 0.6019, 0.6808], ["O", 0.1587, 0.9101, 0.8844], ["La", 0.2267, 0.9544, 0.9315], ["La", 0.9818, 0.106, 0.8031], ["O", 0.4832, 0.9893, 0.9633], ["La", 0.3121, 0.6704, 0.8781], ["O", 0.6307, 0.9671, 0.6529], ["La", 0.8089, 0.927, 0.6226], ["La", 0.6256, 0.1745, 0.6243], ["O", 0.0982, 0.5502, 0.6453], ["O", 0.0502, 0.0582, 0.7246], ["O", 0.4201, 0.0719, 0.7357], ["Y", 0.199, 0.0286, 0.6232], ["La", 0.089, 0.4767, 0.9372], ["O", 0.5221, 0.5215, 0.9658], ["La", 0.5239, 0.7045, 0.6861], ["La", 0.064, 0.5507, 0.6928], ["N", 0.6998, 0.8333, 0.9622], ["La", 0.9017, 0.6015, 0.6275], ["N", 0.673, 0.2234, 0.6891], ["La", 0.8002, 0.9251, 0.7413], ["La", 0.6806, 0.9506, 0.8653], ["O", 0.351, 0.1768, 0.5909], ["La", 0.0494, 0.3299, 0.6199], ["La", 0.4635, 0.4407, 0.6161], ["La", 0.7189, 0.7088, 0.8142], ["O", 0.2959, 0.649, 0.9676], ["Y", 0.7825, 0.6808, 0.953], ["O", 0.6738, 0.3662, 0.9656], ["O", 0.3229, 0.5284, 0.9143], ["O", 0.1622, 0.6976, 0.9158], ["N", 0.0248, 0.9123, 0.968], ["N", 0.2282, 0.7765, 0.7875], ["La", 0.9258, 0.0505, 0.9384], ["O", 0.1745, 0.8378, 0.5934], ["O", 0.3338, 0.6527, 0.5896], ["La", 0.9635, 0.6625, 0.8853], ["O", 0.6833, 0.1582, 0.8533], ["O", 0.5432, 0.4882, 0.8], ["O", 0.2117, 0.3518, 0.5885], ["O", 0.3269, 0.7507, 0.687], ["La", 0.2758, 0.6102, 0.8074], ["La", 0.6825, 0.2145, 0.7393], ["N", 0.8401, 0.189, 0.9607], ["O", 0.4557, 0.4558, 0.7], ["O", 0.6168, 0.9603, 0.7218], ["O", 0.0383, 0.3117, 0.6997], ["N", 0.2186, 0.2389, 0.7777], ["O", 0.6308, 0.4239, 0.6425], ["O", 0.0169, 0.0168, 0.5921], ["O", 0.8855, 0.1125, 0.8928], ["O", 0.9573, 0.135, 0.6517], ["La", 0.0916, 0.3364, 0.7468], ["O", 0.8647, 0.9447, 0.8389], ["La", 0.4345, 0.0809, 0.8694], ["La", 0.215, 0.2536, 0.6828], ["La", 0.6805, 0.2212, 0.9312], ["N", 0.3174, 0.5741, 0.7563], ["O", 0.8071, 0.6674, 0.5911], ["O", 0.1542, 0.1288, 0.9171], ["La", 0.4826, 0.7854, 0.9388], ["La", 0.4887, 0.4806, 0.7532], ["N", 0.2656, 0.088, 0.8376], ["O", 0.4604, 0.2007, 0.9096], ["O", 0.3366, 0.1649, 0.9658]]}, "definitions": "The barrier for holes is the channel's valence edge less the insulator's, and that for electrons is the insulator's conduction edge less the channel's. By our own rule, the glass's valence edge passes over one filled level for every 20 anions, which in oxides usually puts it 0.2 to 0.7 eV under the highest, and with nitrogen can put it further. Its conduction edge passes over up to as many empty levels that are spread over fewer than ten atoms.", "run_times": ["r²SCAN and HSE06 on the channel's crystal (8 atoms): 8 s on 16 vCPUs (Intel Xeon).", "melt, quench and vibrations of the glass with PET-MAD, 6 runs (92 atoms): 2,166 to 2,359 s each on 4 vCPUs (AMD EPYC).", "r²SCAN relaxation of the glass in the DFT code, 6 runs (92 atoms): 174 to 456 s each on 16 vCPUs (AMD EPYC).", "levels of the glass in the DFT code, once with HSE06 and twice with dielectric-dependent PBE0, 6 runs (92 atoms): 299 to 499 s each on 16 vCPUs (AMD EPYC, Intel Xeon).", "melt and quench of the insulator on the channel with PET-MAD, 10 runs (271 atoms): 643 to 1,939 s each on 16 vCPUs (AMD EPYC, Intel Xeon).", "r²SCAN relaxation of the stack in the DFT code, 10 runs (367 atoms): 339 to 830 s each on 16 vCPUs (AMD EPYC, Intel Xeon)."]}